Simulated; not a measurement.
{"formula": "Ba2Mg6AgAl", "space_group": "R-3m", "property": "electric field gradients and quadrupole couplings", "method": {"name": "r²SCAN", "program": "dft", "known_error": "In our tests on 74 crystals, 83 quadrupole couplings of various elements lay typically 10% from the measured ones, and within 25% four times in five, though small ones can be far off."}, "notes": ["The gradients are for atoms at rest. Vzz is the tensor's principal value of largest size. A coupling is the size of eQVzz/h, for the isotope's tabulated quadrupole moment Q (Stone, IAEA, INDC(NDS)-0833, 2021)."], "caution": "Some of these results are doubtful; see the notes after them.", "values": {"sites": {"Ba": {"Vzz_1e21_V_per_m2": -5.33, "asymmetry": 0.0, "isotope": "137Ba", "quadrupole_coupling_size_MHz": 30.4, "highest_NQR_line_MHz": 15.2}, "Mg": {"Vzz_1e21_V_per_m2": -1.86, "asymmetry": 0.05, "isotope": "25Mg", "quadrupole_coupling_size_MHz": 8.95, "highest_NQR_line_MHz": 2.68}, "Ag": {"Vzz_1e21_V_per_m2": -3.11, "asymmetry": 0.0}, "Al": {"Vzz_1e21_V_per_m2": -0.25, "asymmetry": 0.0, "Vzz_axis": "along c", "isotope": "27Al", "quadrupole_coupling_size_MHz": 0.894, "highest_NQR_line_MHz": 0.268}}}, "structure": {"cell": {"a": 7.271, "c": 19.471}, "sites": [["Ba", "6c", 0, 0, 0.21], ["Mg", "18h", 0.1402, 0.8598, 0.6145], ["Ag", "3a", 0, 0, 0], ["Al", "3b", 0, 0, 0.5]], "relaxed_in": "r²SCAN", "starting_structure": "a calculated one from the Alexandria database"}, "ground_state": {"method": "r²SCAN", "program": "dft", "energy_above_hull_meV_per_atom": 70, "magnetic_order": "none"}, "notes_on_the_results": {"notes": ["By Löwdin's projections, Al's p orbital along the axis of Vzz holds 1.23 electrons, and the two across it 1.18 each on average. These counts move charge from anions to cations, so they compare only between sites with like neighbours, and to about 0.03 electron. In our tests an imbalance of under 0.2 electron followed the gradient poorly.", "At Ba, Mg and Ag, a coarser mesh of k-points may change the gradient by up to a quarter, or by 0.04 × 10²¹ V/m² where it is small."]}, "run_times": {"this_property": ["r²SCAN single point with electric field gradients, 2 runs (10 atoms): 11 s (9×9×9 k-mesh) and 34 s (12×12×12 k-mesh) on 16 vCPUs.", "r²SCAN single point (10 atoms, 7×7×7 k-mesh): 25 s on 4 vCPUs (Intel Xeon).", "Together these used 14 vCPU-minutes."]}}